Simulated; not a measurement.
{"formula": "Hf2ZrZn", "space_group": "P4/mmm", "property": "optical response and colour of a metal", "method": {"name": "r²SCAN", "program": "dft", "known_error": "In our tests on 21 metals, its reflectance near 633 nm missed the measured one by 4 percentage points in the median, but by 19 to 28 in copper, TiN and AuAl₂, and in an earlier test by 38 in VN."}, "notes": ["The spectrum is that of independent particles, without local fields or spin–orbit coupling. The free electrons' damping isn't calculated, but taken as 0.1 eV. The transitions between bands are smeared by 0.1 eV, and their lifetimes, which would smooth peaks and dips, are left out.", "A reflectance is a flat surface's at normal incidence, and the colour is that of its mirror reflection in daylight. They and ε are means over polarisations. The film is free-standing and has that mean ε, and the sunlight is AM1.5G. The sphere is far smaller than the wavelength, and a value for a range is a mean over photon energy.", "The lowest plasmon is taken as the first energy at which ε₁ rises through zero with an ε₂ under 2, or under 5 if that zero is sharp. The strongest peak of energy loss can lie far higher. Over 8 eV ε₁ often grazes zero, so the plasmon can be many eV wide, and another zero could have counted. Its energy hasn't been tested against measurement."], "values": {"unscreened_plasma_energy_of_free_electrons_eV": 4.2, "least_unscreened_plasma_energy_over_polarisations_eV": 2.8, "polarisation_of_plasmon_and_onset": "across c", "lowest_plasmon_eV": 16.48, "interband_onset_eV": null, "reflectance_percent": {"450 nm": 50, "550 nm": 57, "633 nm": 58, "650 nm": 58}, "permittivity_at_633_nm": {"ε1": -1.7, "ε2": 24}, "interband_ε2": {"0.5 eV": 38, "0.75 eV": 43, "1 eV": 36, "1.25 eV": 26, "1.5 eV": 26, "2 eV": 23, "3 eV": 14, "5 eV": 8.9}, "plasmonic_quality_−ε1/ε2_at_633_nm": 0.07, "colour_CIELAB": {"L*": 80, "a*": 0, "b*": 6, "C*": 6}, "sunlight_absorbed_by_an_opaque_piece_percent": 42, "daylight_through_a_10_nm_film_percent": 22, "width_of_hyperbolic_range_eV": 0.0, "absorption_of_a_small_sphere_in_water_um2_per_um3": {"400 to 700 nm": 15, "700 to 1350 nm": 4.9}, "mean_interband_ε2_from_800_to_2500_nm": 34}, "structure": {"cell": {"a": 3.221, "c": 7.885}, "sites": [["Hf", "2g", 0, 0, 0.276], ["Zr", "1c", 0.5, 0.5, 0], ["Zn", "1d", 0.5, 0.5, 0.5]], "relaxed_in": "r²SCAN", "starting_structure": "a calculated one from the Alexandria database"}, "ground_state": {"method": "r²SCAN", "program": "dft", "energy_above_hull_meV_per_atom": 55, "magnetic_order": "none"}, "notes_on_the_results": {"notes": ["The free electrons' plasma energy is 4.20 eV (4.7 across c and 2.8 along c). The plasmon is given for light polarised across c, where the crystal conducts best. That polarisation's ε₁ first rises through zero at 1.31 eV, but with an ε₂ of 23 that is too damped to count as a plasmon. The lowest zero that is sharp, or has little loss, is the plasmon at 16.48 eV.", "For light polarised across c, the ε₂ of the transitions between bands is already over 1 at 0.3 eV, the lowest energy that is looked at, so no onset is given. A clear window, in which it stays under 1 just above the plasmon, is looked for only where the plasmon lies under 5 eV.", "At 633 nm, by axis, ε is −3.7 + 24i across c and 2.2 + 23i along c. Depending on the polarisation, it reflects 59% across c and 54% along c, a contrast of 5 points.", "The absorption of a small sphere of it in water has no strong, clear peak between 0.5 and 5 eV, but rises to 60 μm² per μm³ by 5 eV. The sphere's plasmon needs ε₁ near −3.5 and a small ε₂.", "From 0.36 eV to 1.30 eV, ε₁ is negative for one polarisation and positive for another, and that is the widest of several such stretches. But to count as hyperbolic it has to be larger in size than ε₂ in both, and no such range is 0.05 eV wide. Within that stretch it comes nearest at 0.58 eV, where ε is −33 + 42i across c and 22 + 55i along c."]}, "run_times": {"this_property": ["r²SCAN single point with independent-particle optics (4 atoms, 726 k-points, 363-point k-mesh for the optics, 79 bands, k·p interpolation between the k-points): 55 s on 4 vCPUs (Intel Xeon)."]}}